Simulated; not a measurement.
{"material": "Hf₂Pd on GaN(000-1)", "family": "contacts to nitride semiconductors", "design": {"semiconductor": "GaN", "face": "(000-1)", "contact": "Hf2Pd"}, "name": "Hf₂Pd on GaN(000-1)", "semiconductor": "GaN", "semiconductor_face": "(000-1)", "contact": "Hf2Pd", "contact_structure": "relaxed from COD 1522586", "contact_space_group": "I4/mmm", "spin": "none, so any magnetic order is left out", "terminating_element": null, "segregated_element": null, "method": "Periodic cells of alternating semiconductor and contact, each with two interfaces and its own orientation of the contact, which takes the strain. The learned potential PET-MAD chose each cell's endings and arrangement. Our DFT code then relaxed all but the semiconductor's middle in r²SCAN (PAW, 480 eV). A barrier joins r²SCAN's Fermi level to the bulk's HSE06 band edges through the electrostatic potential in that middle, with spin–orbit coupling in the valence edge. It is the named face's, and the interface energy is the mean of that face's and the opposite one's. The interface energy is against the bulk semiconductor and the strained contact, whose strain energy is the learned potential's, at the chemical potentials given, which are in the middle of any range that is left free, and against the pure element for any added atoms. That with no reservoir has each cell at the potentials that favour it least, of those that the two crystals allow. A relaxation has settled once its forces are under 0.12 eV/Å and the next step promises under 0.03 eV, or once they are under 0.35 eV/Å and two steps have gained under 0.03 eV.", "check_against_measurements": {"summary": "This method failed its comparison with measurements on such contacts. Against published electron barriers of 13 contacts on GaN and AlN, it was 1.16 eV off (root mean square), though studies of n-type and p-type layers differ by more than that among themselves. Within one study, the difference between two contacts was 1.00 eV off, which is worse than the 0.42 eV of predicting none. AlGaN₂, BN, most compounds and interface energies are unchecked. That comparison came before the search was made to favour stoichiometric faces, and a rerun of most of its cases was still worse than predicting none. The calculated gaps of GaN and AlN are 3.15 and 5.61 eV, against a measured 3.43 (Liu et al., MRS Proceedings) and 6.02 (Physical Review B 82, 075208, 2010). So these values are this method's, and aren't known to be a real contact's.", "properties": {}}, "notes": ["on this polar face the barrier is rough, as the potential's slope in the semiconductor's middle is followed in a straight line to the face", "every interface is clean and at 0 K; the search lets the outer 3 to 4 Å of each crystal mix, which for a reactive metal can take up most or all of the contact, as that may be only 11 Å thick", "the search is short and can miss the lowest arrangement, and the barriers have no image lowering or band bending", "the k-mesh is shifted to leave out the zone's centre, so states at a band's very edge aren't sampled; a negative barrier means that the Fermi level lies in the band, and its size is rough", "VASP supplied the band edges' small steps from the k-mesh to the true extrema, and the spin–orbit shift", "in choosing the cells, any more or less N than a stoichiometric face has was priced at whichever end of the semiconductor's range of chemical potentials favours it least", "the search could add or remove outer atoms, so the element that meets the contact needn't be the one that usually ends this face"], "caution": "Some of these results are doubtful; see the notes after them.", "electron_barrier_eV": 0.62, "hole_barrier_eV": 2.53, "hse06_band_gap_eV": 3.15, "interface_energy_J_per_m2": -0.75, "interface_energy_with_no_reservoir_J_per_m2": 0.31, "values_are": "means over the cells", "cells_without_a_result": 0, "barrier_standard_error_eV": 0.27, "barrier_standard_error_is": "from the 0.27 eV by which such a contact's cells usually scatter", "chemical_potentials_against_the_elements_eV": {"Ga": -0.65, "N": -0.65, "Hf": -0.39, "Pd": -0.78}, "cells": [{"contact_face": "(101)", "contact_strains_percent": [-2.2, -2.5], "area_angstrom2": 70.4, "formula": "Ga63Hf41N72Pd16", "electron_barrier_eV": 0.62, "hole_barrier_eV": 2.53, "interface_energy_J_per_m2": -0.75, "rough_electron_barrier_at_the_opposite_face_eV": 1.08, "depth_of_the_deepest_atom_whose_bonding_differs_from_the_bulks_angstrom": 5.2, "k_mesh": [4, 2, 1], "largest_force_eV_per_angstrom": 0.11, "relaxation_settled": true, "thickest_mixed_layer_angstrom": 1.9, "contact_atoms": 57, "contact_atoms_over_3.6_angstrom_from_the_semiconductors": 28, "structure_from_the_learned_potential": {"lattice_angstrom": [[6.377, 0.0, 0.0], [0.0, 11.045, 0.0], [1.215, 2.85, 37.2]], "species": ["Hf", "Hf", "Hf", "Hf", "Pd", "Pd", "Pd", "Pd", "Hf", "Hf", "Hf", "Hf", "N", "N", "Hf", "Hf", "N", "N", "Hf", "Hf", "N", "N", "N", "N", "Hf", "Ga", "N", "N", "Ga", "Ga", "Ga", "N", "N", "N", "Ga", "N", "N", "N", "Ga", "Ga", "Ga", "Ga", "Ga", "Ga", "Ga", "Ga", "Ga", "Ga", "Ga", "N", "N", "N", "N", "N", "N", "N", "N", "Ga", "Ga", "Ga", "Ga", "Ga", "Ga", "Ga", "Ga", "N", "N", "N", "N", "N", "N", "N", "N", "Ga", "Ga", "Ga", "Ga", "Ga", "Ga", "Ga", "Ga", "N", "N", "N", "N", "N", "N", "N", "N", "Ga", "Ga", "Ga", "Ga", "Ga", "Ga", "Ga", "Ga", "N", "N", "N", "N", "N", "N", "N", "N", "Ga", "Ga", "Ga", "Ga", "Ga", "Ga", "Ga", "Ga", "N", "N", "N", "N", "N", "N", "N", "N", "Ga", "Ga", "Ga", "Ga", "Ga", "Ga", "Ga", "Ga", "N", "N", "N", "N", "N", "N", "N", "N", "Ga", "Ga", "Ga", "Ga", "Ga", "Ga", "Ga", "N", "N", "N", "N", "N", "N", "Hf", "Hf", "Hf", "Hf", "Hf", "Hf", "Hf", "Hf", "N", "N", "Pd", "Pd", "Pd", "Pd", "Hf", "Hf", "Hf", "Hf", "Hf", "Hf", "Hf", "Hf", "Pd", "Pd", "Pd", "Pd", "Hf", "Hf", "Hf", "Hf", "Hf", "Hf", "Hf", "Hf", "Pd", "Pd", "Pd", "Pd", "Hf", "Hf", "Hf", "Hf"], "cartesian_positions_angstrom": [[3.572, 9.734, -14.598], [0.38, 9.739, -14.601], [1.973, 3.965, -14.359], [5.163, 3.976, -14.309], [6.797, 6.055, -13.617], [3.521, 6.088, -13.567], [5.198, 0.773, -13.45], [1.941, 0.745, -13.465], [1.94, 8.249, -12.443], [5.214, 8.245, -12.394], [3.56, 2.793, -11.849], [6.744, 2.719, -11.787], [0.391, 6.886, -11.617], [3.665, 7.014, -11.481], [1.999, 5.544, -10.844], [5.194, 5.378, -11.191], [1.941, 1.44, -11.085], [5.13, 1.436, -11.115], [3.546, 10.898, -11.193], [0.36, 10.694, -11.015], [2.054, 9.418, -10.698], [5.056, 9.447, -10.706], [3.599, 4.19, -10.3], [6.742, 4.23, -10.276], [3.511, 8.278, -9.703], [5.047, 1.263, -8.862], [3.458, 11.244, -9.0], [6.661, 11.286, -8.974], [1.878, 1.31, -8.905], [3.433, 3.898, -8.298], [6.57, 3.916, -8.322], [2.484, 6.539, -9.12], [5.004, 2.838, -7.745], [1.803, 2.912, -7.766], [6.341, 9.928, -7.619], [4.567, 8.373, -7.633], [1.487, 8.731, -7.415], [6.26, 5.688, -7.5], [1.091, 7.013, -8.027], [4.313, 6.295, -7.722], [3.174, 10.004, -7.494], [0.014, 5.529, -5.508], [1.574, 8.341, -5.448], [-0.074, -0.009, -5.507], [1.645, 2.748, -5.65], [3.213, 5.499, -5.546], [4.744, 8.3, -5.507], [3.167, 0.022, -5.442], [4.84, 2.749, -5.643], [4.799, 6.447, -4.886], [6.33, 9.166, -4.82], [4.758, 0.972, -4.865], [6.422, 3.673, -4.975], [1.618, 6.447, -4.933], [3.177, 9.174, -4.805], [1.549, 0.951, -4.898], [3.229, 3.655, -4.958], [4.783, 6.443, -2.917], [6.377, 9.204, -2.917], [4.783, 0.92, -2.917], [6.377, 3.682, -2.917], [1.594, 6.443, -2.917], [3.188, 9.204, -2.917], [1.594, 0.92, -2.917], [3.188, 3.682, -2.917], [0.0, 5.522, -2.277], [1.594, 8.284, -2.277], [0.0, 0.0, -2.277], [1.594, 2.761, -2.277], [3.188, 5.522, -2.277], [4.783, 8.284, -2.277], [3.188, 0.0, -2.277], [4.783, 2.761, -2.277], [0.0, 5.522, -0.32], [1.594, 8.284, -0.32], [0.0, 0.0, -0.32], [1.594, 2.761, -0.32], [3.188, 5.522, -0.32], [4.783, 8.284, -0.32], [3.188, 0.0, -0.32], [4.783, 2.761, -0.32], [4.783, 6.443, 0.32], [6.377, 9.204, 0.32], [4.783, 0.92, 0.32], [6.377, 3.682, 0.32], [1.594, 6.443, 0.32], [3.188, 9.204, 0.32], [1.594, 0.92, 0.32], [3.188, 3.682, 0.32], [4.783, 6.443, 2.277], [6.377, 9.204, 2.277], [4.783, 0.92, 2.277], [6.377, 3.682, 2.277], [1.594, 6.443, 2.277], [3.188, 9.204, 2.277], [1.594, 0.92, 2.277], [3.188, 3.682, 2.277], [0.0, 5.522, 2.917], [1.594, 8.284, 2.917], [0.0, 0.0, 2.917], [1.594, 2.761, 2.917], [3.188, 5.522, 2.917], [4.783, 8.284, 2.917], [3.188, 0.0, 2.917], [4.783, 2.761, 2.917], [0.001, 5.532, 4.853], [1.6, 8.292, 4.858], [0.0, 0.013, 4.866], [1.593, 2.748, 4.856], [3.189, 5.526, 4.855], [4.779, 8.292, 4.858], [3.189, 0.01, 4.88], [4.786, 2.748, 4.856], [4.782, 6.448, 5.521], [6.377, 9.204, 5.527], [4.795, 0.923, 5.528], [6.377, 3.691, 5.485], [1.595, 6.448, 5.521], [3.189, 9.196, 5.506], [1.582, 0.923, 5.527], [3.189, 3.684, 5.495], [0.001, 3.679, 7.396], [3.189, 3.671, 7.412], [-0.0, 9.211, 7.449], [1.6, 6.454, 7.447], [4.777, 6.454, 7.447], [3.188, 9.294, 7.448], [1.645, 0.883, 7.498], [4.732, 0.883, 7.5], [3.188, 11.047, 8.096], [4.794, 2.768, 8.063], [1.584, 2.768, 8.062], [-0.001, 5.533, 8.089], [3.188, 5.523, 8.102], [4.768, 8.293, 8.117], [1.608, 8.293, 8.117], [6.377, 11.032, 8.17], [1.567, 2.978, 9.959], [4.816, 2.979, 9.96], [4.704, 8.328, 9.994], [1.675, 8.33, 9.995], [0.001, 5.336, 9.993], [3.188, 5.307, 10.006], [0.001, 10.858, 10.053], [1.584, 6.514, 10.834], [4.789, 6.513, 10.835], [6.377, 9.024, 10.87], [3.189, 8.932, 11.11], [4.905, 0.432, 11.241], [1.472, 0.43, 11.244], [3.188, 1.498, 11.841], [0.0, 1.621, 12.096], [6.373, 7.169, 12.209], [1.602, 4.411, 12.194], [4.776, 4.413, 12.195], [3.185, 7.086, 12.273], [4.74, 9.843, 12.625], [1.63, 9.843, 12.633], [3.186, 3.277, 13.254], [-0.003, 3.397, 13.387], [3.191, 0.291, 14.396], [6.375, 0.283, 14.45], [4.801, 6.249, 14.399], [1.575, 6.25, 14.399], [1.612, 2.697, 14.704], [4.76, 2.699, 14.704], [-0.001, 8.399, 15.135], [3.188, 8.372, 15.18], [6.378, 5.022, 16.239], [1.603, 10.586, 16.507], [3.189, 5.048, 16.258], [4.773, 10.587, 16.509], [6.378, 1.829, 16.929], [1.566, 7.145, 17.185], [3.187, 1.832, 16.913], [4.808, 7.143, 17.188], [6.377, 9.028, 18.599], [1.595, 3.596, 18.367], [3.184, 9.023, 18.591], [4.781, 3.596, 18.362], [6.377, 5.98, 19.43], [1.593, 0.485, 19.386], [3.188, 5.982, 19.439], [4.785, 0.48, 19.39], [6.359, 2.581, 20.466], [1.582, 7.92, 20.849], [3.2, 2.574, 20.471], [4.796, 7.918, 20.827], [6.379, 10.148, 21.619], [1.591, 4.59, 21.614], [3.19, 10.156, 21.596], [4.784, 4.596, 21.644]]}, "structure_relaxed_in_r2scan": {"lattice_angstrom": [[6.377, 0.0, 0.0], [0.0, 11.045, 0.0], [1.317, 2.831, 37.139]], "species": ["Hf", "Hf", "Hf", "Hf", "Pd", "Pd", "Pd", "Pd", "Hf", "Hf", "Hf", "Hf", "N", "N", "Hf", "Hf", "N", "N", "Hf", "Hf", "N", "N", "N", "N", "Hf", "Ga", "N", "N", "Ga", "Ga", "Ga", "N", "N", "N", "Ga", "N", "N", "N", "Ga", "Ga", "Ga", "Ga", "Ga", "Ga", "Ga", "Ga", "Ga", "Ga", "Ga", "N", "N", "N", "N", "N", "N", "N", "N", "Ga", "Ga", "Ga", "Ga", "Ga", "Ga", "Ga", "Ga", "N", "N", "N", "N", "N", "N", "N", "N", "Ga", "Ga", "Ga", "Ga", "Ga", "Ga", "Ga", "Ga", "N", "N", "N", "N", "N", "N", "N", "N", "Ga", "Ga", "Ga", "Ga", "Ga", "Ga", "Ga", "Ga", "N", "N", "N", "N", "N", "N", "N", "N", "Ga", "Ga", "Ga", "Ga", "Ga", "Ga", "Ga", "Ga", "N", "N", "N", "N", "N", "N", "N", "N", "Ga", "Ga", "Ga", "Ga", "Ga", "Ga", "Ga", "Ga", "N", "N", "N", "N", "N", "N", "N", "N", "Ga", "Ga", "Ga", "Ga", "Ga", "Ga", "Ga", "N", "N", "N", "N", "N", "N", "Hf", "Hf", "Hf", "Hf", "Hf", "Hf", "Hf", "Hf", "N", "N", "Pd", "Pd", "Pd", "Pd", "Hf", "Hf", "Hf", "Hf", "Hf", "Hf", "Hf", "Hf", "Pd", "Pd", "Pd", "Pd", "Hf", "Hf", "Hf", "Hf", "Hf", "Hf", "Hf", "Hf", "Pd", "Pd", "Pd", "Pd", "Hf", "Hf", "Hf", "Hf"], "cartesian_positions_angstrom": [[3.477, 9.785, -14.661], [0.287, 9.773, -14.656], [1.86, 3.764, -14.375], [5.06, 3.794, -14.35], [6.678, 5.88, -13.603], [3.427, 5.844, -13.5], [5.096, 0.78, -13.514], [1.846, 0.748, -13.518], [1.86, 8.238, -12.501], [5.108, 8.24, -12.482], [3.451, 2.822, -11.749], [6.633, 2.722, -11.648], [0.264, 6.832, -11.682], [3.547, 6.98, -11.57], [1.87, 5.544, -10.87], [5.084, 5.47, -11.026], [1.839, 1.406, -11.07], [5.036, 1.402, -11.107], [3.465, 10.878, -11.221], [0.294, 10.651, -11.023], [1.998, 9.384, -10.76], [4.968, 9.426, -10.796], [3.444, 4.162, -10.23], [6.64, 4.215, -10.201], [3.488, 8.195, -9.737], [4.975, 1.248, -8.841], [3.387, 11.234, -9.02], [6.583, 11.246, -8.985], [1.803, 1.275, -8.874], [3.379, 3.938, -8.241], [6.557, 3.895, -8.267], [2.218, 6.631, -9.269], [4.961, 2.84, -7.71], [1.767, 2.877, -7.709], [6.263, 9.883, -7.626], [4.606, 8.535, -7.622], [1.489, 8.762, -7.363], [6.379, 5.635, -7.361], [1.108, 7.024, -7.941], [4.683, 6.28, -8.165], [3.15, 10.0, -7.516], [0.022, 5.528, -5.452], [1.577, 8.364, -5.417], [-0.075, -0.005, -5.534], [1.637, 2.74, -5.633], [3.239, 5.498, -5.623], [4.739, 8.3, -5.543], [3.163, 0.035, -5.465], [4.833, 2.747, -5.636], [4.784, 6.451, -4.89], [6.322, 9.165, -4.802], [4.756, 0.972, -4.85], [6.415, 3.665, -4.929], [1.646, 6.456, -4.917], [3.19, 9.188, -4.793], [1.544, 0.945, -4.874], [3.223, 3.663, -4.947], [4.783, 6.443, -2.917], [6.377, 9.204, -2.917], [4.783, 0.92, -2.917], [6.377, 3.682, -2.917], [1.594, 6.443, -2.917], [3.188, 9.204, -2.917], [1.594, 0.92, -2.917], [3.188, 3.682, -2.917], [0.0, 5.522, -2.277], [1.594, 8.284, -2.277], [0.0, 0.0, -2.277], [1.594, 2.761, -2.277], [3.188, 5.522, -2.277], [4.783, 8.284, -2.277], [3.188, 0.0, -2.277], [4.783, 2.761, -2.277], [0.0, 5.522, -0.32], [1.594, 8.284, -0.32], [0.0, 0.0, -0.32], [1.594, 2.761, -0.32], [3.188, 5.522, -0.32], [4.783, 8.284, -0.32], [3.188, 0.0, -0.32], [4.783, 2.761, -0.32], [4.783, 6.443, 0.32], [6.377, 9.204, 0.32], [4.783, 0.92, 0.32], [6.377, 3.682, 0.32], [1.594, 6.443, 0.32], [3.188, 9.204, 0.32], [1.594, 0.92, 0.32], [3.188, 3.682, 0.32], [4.783, 6.443, 2.277], [6.377, 9.204, 2.277], [4.783, 0.92, 2.277], [6.377, 3.682, 2.277], [1.594, 6.443, 2.277], [3.188, 9.204, 2.277], [1.594, 0.92, 2.277], [3.188, 3.682, 2.277], [0.0, 5.522, 2.917], [1.594, 8.284, 2.917], [0.0, 0.0, 2.917], [1.594, 2.761, 2.917], [3.188, 5.522, 2.917], [4.783, 8.284, 2.917], [3.188, 0.0, 2.917], [4.783, 2.761, 2.917], [-0.0, 5.524, 4.867], [1.595, 8.282, 4.862], [-0.0, 0.018, 4.869], [1.59, 2.748, 4.865], [3.188, 5.528, 4.868], [4.782, 8.282, 4.862], [3.188, 0.012, 4.885], [4.787, 2.747, 4.865], [4.786, 6.442, 5.522], [6.377, 9.211, 5.502], [4.794, 0.925, 5.524], [6.377, 3.683, 5.498], [1.591, 6.442, 5.522], [3.188, 9.194, 5.466], [1.583, 0.926, 5.524], [3.188, 3.682, 5.488], [-0.0, 3.657, 7.433], [3.188, 3.671, 7.416], [0.0, 9.225, 7.432], [1.59, 6.431, 7.477], [4.786, 6.431, 7.476], [3.188, 9.282, 7.408], [1.646, 0.891, 7.515], [4.731, 0.89, 7.516], [3.188, 11.028, 8.062], [4.782, 2.76, 8.094], [1.595, 2.76, 8.095], [-0.001, 5.497, 8.118], [3.188, 5.515, 8.096], [4.771, 8.3, 8.053], [1.606, 8.301, 8.055], [6.377, 11.039, 8.159], [1.739, 3.003, 10.014], [4.636, 3.002, 10.013], [4.699, 8.374, 9.936], [1.677, 8.379, 9.94], [-0.0, 5.185, 10.047], [3.187, 5.315, 10.036], [0.002, 10.938, 10.062], [1.614, 6.573, 10.716], [4.762, 6.571, 10.716], [6.375, 9.098, 10.79], [3.188, 8.993, 11.05], [4.907, 0.553, 11.236], [1.468, 0.548, 11.247], [3.188, 1.482, 11.93], [-0.002, 1.701, 12.117], [6.376, 7.156, 12.02], [1.596, 4.428, 12.331], [4.778, 4.428, 12.329], [3.188, 7.109, 12.181], [4.718, 9.862, 12.589], [1.654, 9.867, 12.611], [3.187, 3.449, 13.583], [-0.0, 3.475, 13.642], [3.207, 0.204, 14.465], [6.354, 0.189, 14.448], [4.864, 6.707, 14.181], [1.511, 6.707, 14.18], [1.61, 2.494, 14.753], [4.765, 2.502, 14.757], [-0.002, 8.55, 15.28], [3.188, 8.485, 15.267], [6.377, 4.947, 15.574], [1.599, 10.598, 16.639], [3.186, 5.017, 15.561], [4.775, 10.602, 16.659], [6.377, 1.765, 17.059], [1.576, 6.984, 17.023], [3.185, 1.779, 17.026], [4.799, 6.983, 17.029], [6.38, 8.929, 18.614], [1.597, 3.817, 17.941], [3.184, 8.923, 18.603], [4.775, 3.821, 17.937], [6.376, 5.998, 19.302], [1.592, 0.357, 19.482], [3.184, 6.003, 19.311], [4.784, 0.355, 19.491], [6.361, 2.638, 19.907], [1.59, 7.885, 20.85], [3.198, 2.622, 19.919], [4.783, 7.892, 20.865], [6.381, 10.074, 21.671], [1.584, 4.429, 21.336], [3.187, 10.08, 21.658], [4.783, 4.432, 21.36]]}}], "notes_on_the_results": {"notes": ["in cell 1 the two interfaces together hold much more N than the semiconductor's formula gives, as the search could add and remove atoms; a real contact with less N to draw on could have another barrier", "in its cell the two crystals have mixed, so the interface isn't abrupt: the barrier there is that of the mixed layer found, and not of the contact's own crystal and face, and the interface energy includes the heat of that reaction, as far as this thin cell and short search let it go", "the search could add or remove atoms at the chemical potentials given, as if from a reservoir, and the interface energy includes what that gained; had the two crystals been their only source, with pure elements left over, the same cells would give 0.31 J/m², or less if those elements reacted in turn"]}, "run_times": ["structure search with the learned potential PET-MAD (192 atoms): 768 s on 16 vCPUs (AMD EPYC).", "r²SCAN relaxation in our DFT code (192 atoms): 852 s on 16 vCPUs (Intel Xeon).", "r²SCAN single point in our DFT code (192 atoms): 1,426 s on 16 vCPUs (Intel Xeon)."]}